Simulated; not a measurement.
{"formula": "CoAsS", "space_group": "Pmn2_1", "property": "point defect", "of": {"defect": "Cl on S's site"}, "method": {"name": "r²SCAN supercell at one k-point, searched from several starting structures in PBEsol, corrected for its size, and set against HSE06's band edges", "program": "VASP 6.6.1, with our DFT code for the band edges and the permittivity, and pydefect 0.10.1 for the correction", "known_error": "Twenty donors' levels were 0.15 eV from measured ones on average, but the seven deeper than 0.1 eV were 0.4 off and the worst 1.4; formation energies were 0.5 eV off for Schottky and Frenkel pairs, nearly all in halides, and a like calculation of neutral oxygen vacancies was 0.8 eV off; those tests had no host whose gap r²SCAN closes."}, "notes": ["Cl₂ is taken as no richer than at 1000 K and 1 bar, and all else is at 0 K.", "Only the nearest neighbours are listed, so longer bonds may be left out. HSE06 may make the gap of a non-magnetic compound of Co far too wide, as it does pyrite's by over 1 eV, so levels may lie nearer one edge or both than is given. The edges' error also passes into the formation energies of charged states, and of those with a shallow or localised carrier."], "caution": "Some of these results are doubtful; see the notes after them.", "structure": {"cell": {"a": 3.467, "b": 4.585, "c": 5.546}, "sites": [["Co", "2a", 0, 0.2388, 0], ["As", "2a", 0, 0.4585, 0.3758], ["S", "2a", 0, 0.0512, 0.6258]], "relaxed_in": "r²SCAN", "starting_structure": "a measured one from the Crystallography Open Database"}, "values": {"host_band_gap_eV": 0.82, "stable_charges": [1, 0], "further_charges_may_be_stable": true, "transition_levels": [{"charges": "+1/0", "above_valence_band_eV": 0.8, "below_conduction_band_eV": 0.02, "kind": "shallow donor"}], "formation_energy_with_fermi_level_at_valence_band_top_eV": {"+1": 1.16, "0": 1.95}, "formation_energy_with_fermi_level_in_mid_gap_eV": 1.57, "growth_for_these_energies": {"favours_the_defect": "most", "chemical_potentials_from_elements_at_0_K_eV": {"Cl": -1.43, "S": -0.92}, "in_equilibrium_with": ["solid CoAs₂ from the Materials Project", "solid CoCl₂ from the Materials Project"]}}, "ground_state": {"method": "r²SCAN", "program": "our DFT code", "energy_above_hull_meV_per_atom": 0, "magnetic_order": "none"}, "notes_on_the_results": {"notes": ["Charges from +1 to −1 were calculated, in a supercell of 60 atoms whose images lie 10.0 Å apart. There, at one mean-value k-point, away from Γ, VASP relaxed ten defect structures with PBEsol, and then, with r²SCAN, the best at each charge that the defect held. A relaxation stops, often at its first step in the second functional, once it is predicted to gain under 4 meV more in the first or 8 meV in the second, and that gain is counted. One that runs out of steps may have up to 50 meV left. The size correction (after Kumagai and Oba) uses a static permittivity of 20 to 23 by axis. That permittivity may not be converged.", "Aligned by the mean electrostatic potential, HSE06's valence-band top lies 0.28 eV below r²SCAN's, and its conduction-band bottom 0.50 eV above r²SCAN's, whose gap is 0.05 eV with the supercell's settings. Since its bands meet or nearly do, r²SCAN's edges needn't be the same states as HSE06's, so whatever rests on them is rough. Unless it is said below, a deep level stays put while those edges move, so its depth changes by that edge's shift.", "The level (+1/0) is shallow: no deeper state of its electron was found by a search that began in PBEsol, and a hydrogen-like model with a calculated band mass of 0.84 free-electron masses binds it by roughly 0.023 eV.", "At a charge of +1, it has 3 Co at 2.25 to 2.39 Å and 1 As at 2.50 Å, where S had 3 Co at 2.25 to 2.29 Å and 1 As at 2.33 Å.", "This method can miss carriers that trap themselves on low-spin Co in its oxides, so it may miss one on Co here, and a shallow level may in truth be deep. At a charge of −1 the extra electrons spread widely from each of the search's usual starting structures that settled in PBEsol, whose conduction band lies too low. So four distorted starting structures were relaxed again at a k-point where that band lies 0.15 eV higher. None gave a settled structure with those electrons localised in the gap. A DX centre isn't ruled out.", "The remaining notes are on the crystal's structure and ground state.", "The crystal's relaxation began in space group P2_1 with 6 atoms in the primitive cell, and ended within 0.03 Å of the higher symmetry of space group Pmn2_1.", "In r²SCAN, a gap as narrow as this crystal's is often half the real one, or less."]}, "run_times": {"this_property": ["Our DFT code, r²SCAN single point (6 atoms, 96 k-points): 7 s on 4 vCPUs (AMD EPYC).", "Our DFT code, HSE06 single point with band energies (6 atoms, 192 k-points, bands at 5 k-points): 79 s on 16 vCPUs (AMD EPYC).", "Our DFT code, HSE06 single point (6 atoms, 192 k-points): 46 s on 16 vCPUs (AMD EPYC).", "Our DFT code, r²SCAN single point with band energies (6 atoms, 250 k-points, bands at 4 k-points): 9 s on 4 vCPUs (AMD EPYC).", "Our DFT code, r²SCAN DFPT Γ-point phonons, permittivity and Born charges with their ground state (6 atoms, 240 k-points, further k-points of its own for the field's response): 31 s on 16 vCPUs (AMD EPYC).", "pydefect, finite-size charge corrections, 9 runs: 1 to 2 s each on 4 vCPUs (AMD EPYC), summing to 17 s.", "Its runs, timed or not, include those on the perfect crystal, and any on an element, but not those behind its hull of competing phases."]}}